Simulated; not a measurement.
{"formula": "C15H17N5S2", "space_group": "P-1", "property": "Bader charges", "method": {"name": "r²SCAN+rVV10, with Bader's analysis of the density", "program": "our DFT code", "known_error": "In our tests on over 100 crystals, our DFT code's and VASP's mean charges of an element differed by 0.01 e in the median, and by about 0.3 e at most, in perchlorates, where our DFT code's match a calculation with all the electrons."}, "notes": ["Sites are numbered by element in the order of the structure's list, and are given only where an element's atoms differ by 0.05 e or more.", "A Bader charge is not an oxidation state: in a salt it's usually smaller, and in an alloy it also counts how the atoms share the space.", "Our own script averages the atoms' charges, and gives any maximum of the density on a bond between two like atoms of a non-metal or metalloid to those atoms.", "The remaining notes are on the crystal's structure and ground state.", "In a crystal of molecules, the gap in r²SCAN+rVV10 was typically 35 to 45% narrower than by G₀W₀ in our tests."], "values": {"mean_charges_e": {"C": 0.26, "H": 0.08, "N": -1.1, "S": 0.13}, "charges_of_unlike_sites_e": {"C1": 0.48, "C2": -0.01, "C3": 0.52, "C4": 0.0, "C5": 0.35, "C6": -0.19, "C7": 0.35, "C8": -0.03, "C9": 0.49, "C10": 0.62, "C11": -0.01, "C12": 1.06, "C13": -0.03, "C14": 0.33, "C15": -0.02, "H1": 0.08, "H2": 0.08, "H3": 0.02, "H4": 0.02, "H5": 0.05, "H6": 0.01, "H7": 0.05, "H8": 0.06, "H9": 0.04, "H10": 0.05, "H11": 0.04, "H12": 0.07, "H13": 0.54, "H14": 0.06, "H15": 0.04, "H16": 0.03, "H17": 0.05, "N1": -1.3, "N2": -1.28, "N3": -0.88, "N4": -0.72, "N5": -1.31, "S1": -0.02, "S2": 0.27}, "mean_basin_volumes_Å3": {"C": 9.2, "H": 6.3, "N": 13.1, "S": 29.3}}, "structure": {"cell": {"a": 7.6, "b": 8.24, "c": 13.8, "alpha": 73.65, "beta": 81.55, "gamma": 63.84}, "sites": [["C", "2i", 0.0153, 0.2291, 0.475], ["C", "2i", 0.0233, 0.279, 0.7254], ["C", "2i", 0.0399, 0.6962, 0.3766], ["C", "2i", 0.1231, 0.1343, 0.3938], ["C", "2i", 0.1788, 0.227, 0.9418], ["C", "2i", 0.2109, 0.5623, 0.4225], ["C", "2i", 0.2605, 0.3236, 0.0785], ["C", "2i", 0.3139, 0.858, 0.063], ["C", "2i", 0.3143, 1.0022, 0.0992], ["C", "2i", 0.3793, 0.7063, 0.7224], ["C", "2i", 0.3703, 0.6796, 0.1238], ["C", "2i", 0.3769, 0.4231, 0.3822], ["C", "2i", 0.3756, 0.9564, 0.1989], ["C", "2i", 0.4242, 0.639, 0.2228], ["C", "2i", 0.4279, 0.7781, 0.2597], ["H", "2i", 0.0132, 0.1559, 0.7778], ["H", "2i", 0.0302, 0.1059, 0.3537], ["H", "2i", 0.0355, 0.2219, 0.9481], ["H", "2i", 0.0649, 0.5998, 0.2442], ["H", "2i", 0.1766, 0.2568, 0.721], ["H", "2i", 0.1509, 0.3557, 0.14], ["H", "2i", 0.1632, 0.3669, 0.9024], ["H", "2i", 0.2473, 0.0051, 0.4255], ["H", "2i", 0.1805, 0.2235, 0.3375], ["H", "2i", 0.2272, 0.4488, 0.0172], ["H", "2i", 0.2769, 0.1323, 0.8959], ["H", "2i", 0.2705, 0.8847, -0.0132], ["H", "2i", 0.2871, 0.9678, 0.6125], ["H", "2i", 0.3703, 0.571, 0.0943], ["H", "2i", 0.3825, 0.0611, 0.229], ["H", "2i", 0.4055, 0.2835, 0.1063], ["H", "2i", 0.4709, 0.7474, 0.3367], ["N", "2i", 0.0836, 0.1879, 0.5647], ["N", "2i", 0.2599, 0.1784, 0.0398], ["N", "2i", 0.3886, 0.8296, 0.6353], ["N", "2i", 0.466, 0.2475, 0.4299], ["N", "2i", 0.4658, 0.4594, 0.2886], ["S", "2i", 0.2162, 0.7448, 0.8183], ["S", "2i", 0.2115, 0.5847, 0.5431]], "relaxed_in": "r²SCAN+rVV10", "starting_structure": "a measured one from the Crystallography Open Database"}, "ground_state": {"method": "r²SCAN+rVV10", "program": "our DFT code", "energy_above_hull_meV_per_atom": 202, "magnetic_order": "none"}, "run_times": {"this_property": ["Our DFT code, r²SCAN+rVV10 single point with Bader charges (78 atoms, 75 k-points): 66 s on 16 vCPUs (Intel Xeon)."]}}